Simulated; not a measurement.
{"formula": "Rb2NaVOF5", "space_group": "I4mm", "property": "orbital make-up of the electronic states", "method": {"name": "r²SCAN+U (U = 1 eV on V), with Löwdin's projections of the states", "program": "our DFT code", "known_error": "In our tests on eleven compounds of Cr to Ni, VASP's U, which acts on other orbitals than our DFT code's, gave the d states 1 to 9 points more of the valence edge, in one made the lowest empty state another band's, and moved the d states' centre up by up to 0.4 eV and the anion's p down by up to 0.6 in the five where those were compared, while another choice of orbitals often changes a share by 10 to 60% of itself."}, "notes": ["Our DFT code projects the states on free atoms' orbitals, made orthogonal by Löwdin's method, and our own script averages over energy, so counts and shares are approximate.", "A shell's centre is the mean energy of the middle 80% of its filled states, over all its element's atoms, and its marks are the means around their 10% and 90% points. Its count includes its share of the bonds, so a formally empty shell has one too.", "What a shell has below the lowest energy that is counted, as in the 2s bands of N, O and F, is left out, so its count can be short.", "Energies are from the valence-band top, and states are counted down to −12 eV, or −17 for Rb 4p. A shell may have gaps between its marks, so its centre is a mean and needn't be a level. Weight in a distant band can pull a mark far out, and the centre too.", "The U lowers the filled states of the shell that it acts on and raises the empty ones, so these figures depend on its size.", "The shares of the highest filled and the lowest empty state are means over any states that are degenerate with them. Those within 0.3 eV can differ, since a flatter band nearby can outweigh that state.", "The rest of the states lies in shells that aren't named, such as most elements' outer s, or in no orbital, as between the atoms. Most metals' empty p shells aren't projected on, so their neighbours' counts and shares take in part of that weight.", "These states are calculated without spin–orbit coupling, which would split Rb 4p.", "The remaining notes are on the crystal's structure and ground state.", "In our tests on five chlorides and bromides, the gap in r²SCAN with a U was up to 1.5 eV too narrow. We have tested no fluoride, whose gap may be several eV too narrow.", "r²SCAN+U can choose the wrong magnetic order, or give one to a crystal that really has none.", "A U can give moments to a compound with one d electron that really has none, as it does the metal SrVO₃, and VO₂, whose ions really pair."], "caution": "The crystal's structure or ground state is in some doubt; see the notes after the results.", "values": {"filled_shells": {"Rb 4p": {"electrons_per_atom": 6.0, "centre_eV": -9.44, "lower_mark_eV": -9.6, "upper_mark_eV": -9.1}, "V 3d": {"electrons_per_atom": 2.9, "centre_eV": -3.39, "lower_mark_eV": -5.3, "upper_mark_eV": -0.1}, "O 2p": {"electrons_per_atom": 4.8, "centre_eV": -3.03, "lower_mark_eV": -4.7, "upper_mark_eV": -2.4}, "F 2p": {"electrons_per_atom": 5.7, "centre_eV": -4.03, "lower_mark_eV": -5.2, "upper_mark_eV": -2.9}}, "shares_within_0.3_eV_of_the_valence_band_top_percent": {"V 3d": 78, "F 2p": 20, "the rest": 2}, "shares_within_0.3_eV_of_the_conduction_band_bottom_percent": {"V 3d": 71, "O 2p": 20, "F 2p": 5, "the rest": 4}, "shares_of_the_highest_filled_state_percent": {"V 3d": 77, "F 2p": 22, "the rest": 1}, "shares_of_the_lowest_empty_state_percent": {"V 3d": 71, "O 2p": 19, "F 2p": 4, "the rest": 5}, "other_spins_edge_below_the_valence_band_top_eV": 2.36, "other_spins_edge_above_the_conduction_band_bottom_eV": 0.79, "top_and_bottom_have_opposite_spins": false}, "structure": {"cell": {"a": 5.979, "c": 8.342}, "sites": [["Rb", "4b", 0, 0.5, 0], ["Na", "2a", 0, 0, 0.2486], ["V", "2a", 0, 0, 0.7335], ["O", "2a", 0, 0, 0.5369], ["F", "2a", 0, 0, 0.9765], ["F", "8c", 0.229, 0.229, 0.7574]], "relaxed_in": "r²SCAN+U (U = 1 eV on V)", "starting_structure": "a calculated one from the Alexandria database"}, "ground_state": {"method": "r²SCAN+U", "program": "our DFT code", "energy_above_hull_meV_per_atom": 0, "magnetic_order": "ferromagnetic", "kind_of_order_is_decided_in_this_method": false}, "notes_on_the_results": {"notes": ["The highest energy at which Rb 4p holds most of the states is −9.20 eV, and the next band begins 3.45 eV above that.", "The remaining notes are on the crystal's structure and ground state.", "The magnetic order is undecided, since the lowest states are too close to rank with confidence.", "The gap depends on the order: in r²SCAN+U and on the same k-points, another state, with opposed spins and no net moment, has a gap that is 0.10 eV wider.", "The electrons with a U may settle in several states, and this is the lowest that a search found in this cell."]}, "run_times": {"this_property": ["Our DFT code, r²SCAN+U single point with density of states (10 atoms, 6×6×6 k-mesh, 13×13×13 k-mesh for the density of states, spin-polarised): 48 s on 16 vCPUs (Intel Xeon)."]}}